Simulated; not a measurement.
{"material": "amorphous Ti₅₆Ta₄₄ oxide", "nominal_atomic_percent": {"O": 68.94, "Ta": 13.66, "Ti": 17.39}, "how_its_cells_were_made": "The learned potential PET-MAD-S 1.6 cooled 6 melts of about 102 atoms (starting temperature 3900 to 4200 K) at 85 to 93 K/ps, with its pressure corrected to DFT's, to 45% of their starting temperature, and then to 300 K in a few ps. VASP, in r²SCAN+rVV10 without spin, then relaxed each glass's atoms and volume at 0 K. Springs kept the hot anions from pairing. So fast a quench leaves more disorder than a real glass has, and the composition may really crystallise or unmix.", "cell": "Number 1 of 6. One cell's values scatter about the glass's.", "atoms_in_the_cell": {"O": 69, "Ta": 14, "Ti": 17}, "structure": {"method": "A learned potential's quench, last relaxed in r²SCAN+rVV10 by our DFT code.", "cubic_cell_side_angstrom": 10.681, "positions_angstrom": {"O": [[9.29, 0.0, 7.7], [2.76, 5.3, 6.39], [8.46, 7.68, 0.98], [0.21, 9.47, 6.3], [0.53, 1.95, 8.15], [1.49, 10.48, 8.72], [10.58, 5.94, 10.39], [7.4, 10.62, 0.64], [1.35, 7.12, 1.43], [8.75, 8.03, 9.08], [6.36, 0.89, 3.65], [0.45, 3.93, 6.67], [4.91, 0.35, 1.19], [1.44, 9.48, 2.31], [3.88, 8.45, 2.43], [6.09, 8.4, 10.56], [8.16, 2.03, 9.83], [4.49, 10.2, 8.5], [5.99, 6.6, 1.99], [7.68, 5.26, 0.38], [5.23, 2.92, 4.88], [6.46, 1.55, 7.25], [8.81, 2.55, 7.15], [5.16, 4.4, 7.7], [4.0, 2.74, 2.44], [2.2, 0.5, 6.15], [8.61, 3.2, 4.3], [1.87, 8.67, 4.67], [0.93, 6.52, 4.08], [9.57, 8.25, 3.79], [2.8, 8.51, 7.21], [3.5, 6.27, 3.46], [1.99, 4.49, 1.29], [3.71, 9.32, 10.59], [3.41, 0.08, 3.56], [2.57, 2.69, 9.97], [0.84, 6.64, 6.63], [1.89, 7.55, 9.35], [3.68, 2.6, 7.27], [9.1, 5.14, 8.58], [6.52, 7.99, 7.14], [7.45, 4.93, 6.38], [9.67, 5.37, 5.3], [4.83, 0.1, 5.83], [2.06, 0.42, 0.6], [9.37, 3.18, 1.72], [9.08, 7.7, 6.42], [6.67, 8.8, 3.21], [5.06, 1.8, 9.4], [0.51, 3.85, 3.73], [7.58, 9.98, 5.74], [2.56, 5.09, 9.06], [7.19, 10.16, 8.91], [5.11, 5.77, 5.43], [7.08, 6.72, 4.37], [3.76, 6.6, 0.29], [2.74, 3.83, 4.56], [1.17, 1.74, 2.61], [6.97, 2.52, 1.54], [4.75, 8.59, 4.87], [5.07, 4.49, 10.47], [10.5, 1.51, 0.19], [8.68, 5.68, 2.85], [4.36, 6.8, 8.13], [9.97, 9.76, 0.38], [10.47, 1.41, 5.17], [6.7, 6.27, 9.15], [9.49, 0.76, 2.49], [6.57, 4.26, 3.25]], "Ta": [[0.4, 0.66, 6.78], [4.15, 3.43, 9.23], [8.13, 7.55, 2.87], [1.13, 4.95, 5.27], [9.25, 4.32, 6.98], [2.18, 7.68, 2.97], [5.57, 6.39, 0.14], [8.06, 8.96, 7.33], [4.29, 4.08, 5.95], [5.49, 10.17, 10.26], [5.17, 7.11, 3.8], [1.82, 5.96, 10.64], [0.03, 7.89, 5.42], [2.21, 3.28, 2.7]], "Ti": [[8.86, 6.29, 9.98], [5.92, 6.25, 7.5], [6.19, 10.08, 4.61], [2.76, 9.24, 8.88], [7.9, 4.2, 1.82], [8.51, 1.56, 0.89], [4.79, 1.07, 7.42], [2.54, 6.7, 7.73], [1.25, 1.45, 9.77], [3.18, 10.01, 5.15], [3.35, 10.2, 1.7], [8.0, 1.29, 8.22], [8.38, 9.22, 10.56], [7.87, 4.94, 4.56], [0.4, 0.11, 1.54], [5.73, 2.5, 3.08], [10.01, 2.29, 3.59]]}}, "density": {"method": "The volume that VASP's r²SCAN+rVV10 gave after the learned potential's quench.", "known_error": "It was 4% from the measured density (root mean square) in 45 oxide glasses and dense films.", "g_per_cm3": 6.07}, "thermal_conductivity": {"method": "Calculated by the harmonic theory of Allen and Feldman, in r²SCAN+rVV10 without spin, by our plane-wave PAW DFT code. That relaxed the cell's atoms again at its volume, to 0.003 eV/Å, and found its force constants by perturbation theory, at 500 eV and Γ. They were interpolated to 4×4×4 wavevectors, with the long-ranged forces of the Born charges. A mode's diffusivity sums its couplings to the others by the heat flux, and we gave that sum's delta function a Gaussian's standard deviation of 1.2 meV, which is four spacings of the lower half of the modes. The modes have Bose–Einstein statistics, and the structure is frozen at every temperature. Anharmonicity, the long free paths of sound waves, any electrons' heat and a film's interfaces are left out.", "known_error": "It usually reads low, and it failed its check on films. For about 55 bulk oxide glasses at room temperature, it gave a median 0.8 of the measured value, and 0.65 to 1.1 for eight in ten. About a quarter of those were measured as diffusivities, which we multiplied by our own heat capacities. For 19 oxide and nitride films the median was 0.8 too, but that range was 0.5 to 1.6, and it predicted the changes between one laboratory's films no better than assuming none. In–Zn and In–Ga–Zn oxides read 0.45 to 0.75, and no oxide of Hf or Zr could be checked. Other temperatures are nearly unchecked, and the cold values can be much lower still, as Si₃N₄'s was at 100 K.", "at_300_k_w_per_m_k": 0.862, "along_x_y_and_z_at_300_k_w_per_m_k": [0.827, 0.858, 0.901], "by_temperature_w_per_m_k": {"100 K": 0.396, "150 K": 0.565, "200 K": 0.694, "250 K": 0.791, "300 K": 0.862, "400 K": 0.955, "500 K": 1.01, "600 K": 1.04}}, "dielectric_response": {"method": "Perturbation theory in r²SCAN+rVV10 by our DFT code, on a shifted 2×2×2 mesh, with the ions' part from the harmonic modes at Γ. One soft mode can dominate that part in a cell.", "known_error": "These weren't themselves checked against measurements. In 356 oxide cells both constants were a median 2% above those of a method in VASP, whose static constant erred by about 25% against measured oxides. That one was 1.6 to 1.8 times too high for five of nine films with much La or Zr, and only 0.4 to 0.6 of the four highest measured constants, those of Nb₂O₅, SrTa₂O₆, LaLuO₃ and a bismuth borate.", "electronic_dielectric_constant": 5.09, "static_dielectric_constant": 26.7, "mean_born_charges_e": {"O": -2.62, "Ta": 6.42, "Ti": 5.34}}, "run_times": ["r²SCAN+rVV10 relaxation, perturbation theory with a field and Allen–Feldman sums in our DFT code (100 atoms): 624 s on 16 vCPUs (AMD EPYC)."]}